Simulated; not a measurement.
{"formula": "Mg2Si", "space_group": "Fm-3m", "property": "a first look at the mean thermal expansion and, from orthorhombic up, each axis's", "method": {"name": "quasi-harmonic phonons in a learned potential, starting from the crystal as relaxed in r²SCAN", "program": "the learned potential PET-OMat", "settings": {"potential": "PET-OMat"}, "run_in": "PET-OMat", "by_quantity": ["bulk modulus: PET-OMat, Reuss's bound at 300 K, on a structure that the potential relaxed and DFT didn't", "Grüneisen parameter, linear thermal expansion: PET-OMat, quasi-harmonic to first order, on a structure that the potential relaxed and DFT didn't, at 300 K", "heat capacity: PET-OMat, quasi-harmonic to first order, at constant pressure, on a structure that the potential relaxed and DFT didn't, at 300 K", "mean linear thermal expansion: PET-OMat, quasi-harmonic to first order, on a structure that the potential relaxed and DFT didn't"], "in_general": "The potential, not DFT, relaxes the crystal, whose phonons are calculated with it pulled and pushed. Grüneisen's relation gives the expansion, at the volume of 0 K. A potential's phonons can change erratically with strain. Which axis expands most is often wrong. The potential gives the forces and stresses. Our own scripts relax the crystal and take its compliance and force constants by finite differences, phonopy interpolates those, and the scripts sum over the modes.", "caveats": ["This first-order formula was chosen here over the full quasi-harmonic one because it matched measured expansions better, and this crystal may have been among those compared."]}, "notes": ["Thermal expansion, quasi-harmonic to first order, in the learned potential PET-OMat, which learned PBE. The potential itself relaxed the crystal, to 21.51 Å³ per atom, and every value here is for that structure, which DFT didn't relax. The phonons are on a dense mesh, with the crystal pulled and pushed a little. It leaves out electrons, spins, defects, melting and other changes of phase, and any anharmonicity beyond the modes' shift with strain."], "structure": {"cell": {"a": 6.338}, "sites": [["Mg", "8c", 0.25, 0.25, 0.25], ["Si", "4a", 0, 0, 0]], "relaxed_in": "r²SCAN", "starting_structure": "a measured one from the Crystallography Open Database"}, "values": {"mean_linear_thermal_expansion_at_300_K_by_a_learned_potential_in_10⁻⁶/K": 16.9, "mean_linear_thermal_expansion_from_300_to_1000_K_by_a_learned_potential_in_10⁻⁶/K": 18.1, "mean_Grüneisen_parameter_at_300_K_by_a_learned_potential": 1.49, "thermal_pressure_coefficient_at_300_K_by_a_learned_potential_in_MPa/K": 2.6, "Reuss_bulk_modulus_at_300_K_by_a_learned_potential_in_GPa": "51.6 (and 51.0 at 0 K without vibrations)", "heat_capacity_at_constant_pressure_at_300_K_by_a_learned_potential_in_J/(K·mol_of_atoms)": 23.2, "thermal_expansion_along_a_at_300_K_by_a_learned_potential_in_10⁻⁶/K": 16.9, "thermal_expansion_along_b_at_300_K_by_a_learned_potential_in_10⁻⁶/K": 16.9, "thermal_expansion_along_c_at_300_K_by_a_learned_potential_in_10⁻⁶/K": 16.9}, "notes_on_the_results": {"notes": ["At 300 K the mean linear coefficient is 16.9 × 10⁻⁶/K. The mean coefficient is 8.8 at 100 K, 15.0 at 200 K, 17.6 at 400 K, 18.0 at 500 K, 18.3 at 700 K and 18.5 at 1000 K, and averages 18.1 from 300 to 1000 K. The modes and the stiffness are kept as at 0 K, so a real crystal's coefficient usually rises further when hot.", "At 300 K the coefficient is the mean Grüneisen parameter, 1.49, times the heat capacity, 1.74 J/(K cm³), over three times the bulk modulus, 51.3 GPa by Reuss's bound, all at the volume that zero-point motion gives at 0 K. The first two multiply to the thermal pressure coefficient, by which the pressure rises at fixed volume: 2.60 MPa/K.", "The lowest third of the modes, at 138 cm⁻¹ on average and with 78% of their kinetic energy on Mg, have a Grüneisen parameter of 1.35, and add 5.4 × 10⁻⁶/K to the mean coefficient. For the middle third (217 cm⁻¹, 77% on Mg) those are 1.36 and 5.1, and for the highest (288 cm⁻¹, 55% on Si) 1.80 and 6.4.", "Zero-point motion changes the static crystal's volume by +0.90%, and warming to 300 K by a further +0.96%. That takes the bulk modulus from the static crystal's 51.0 GPa to 51.6. The heat capacity at 300 K is 22.7 J/(K·mol of atoms) at constant volume, and 23.2 at constant pressure."]}, "run_times": {"this_calculation": ["The learned potential PET-OMat, relaxation (3 atoms): 10 s on 4 vCPUs (AMD EPYC).", "The learned potential PET-OMat, relaxation, and quasi-harmonic phonons in supercells (3-atom unit cell): 30 s on 4 vCPUs (AMD EPYC).", "Together these used 2.7 vCPU-minutes."]}}